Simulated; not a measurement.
{"formula": "Bi2O2Se", "space_group": "I4/mmm", "property": "point defect", "of": {"defect": "O vacancy"}, "method": {"name": "DD-RSH-CAM supercell at one k-point, with the atoms relaxed from where r²SCAN left them after a search in PBEsol, and corrected for its size, with r²SCAN's changes of energy in a larger supercell of 120 atoms", "program": "VASP 6.6.1, with our DFT code for the band gap and the permittivities, and pydefect 0.10.1 for the correction", "known_error": "Seven anion vacancies' levels were 0.2 eV from measured ones on average; those tests had no larger supercell and no relaxation in the hybrid."}, "notes": ["The remaining notes are on the crystal's structure and ground state.", "Without spin–orbit coupling, the gap in r²SCAN of a compound of Pb, Bi or Po can be far wider than the real one, as it is in PbTe and Bi₂Te₃.", "With spin–orbit coupling a gap in r²SCAN is usually too narrow, so it needn't be nearer the real one than the gap without."], "caution": "Some of these results are doubtful; see the notes after them.", "values": {"host_band_gap_eV": 1.03, "stable_charges": [2, 1, 0], "further_charges_may_be_stable": true, "transition_levels": [{"charges": "+2/+1", "above_valence_band_eV": 1.03, "below_conduction_band_eV": 0.0, "kind": "shallow donor"}, {"charges": "+1/0", "above_valence_band_eV": 1.03, "below_conduction_band_eV": 0.0, "kind": "shallow donor"}]}, "structure": {"cell": {"a": 3.893, "c": 12.287}, "sites": [["Bi", "4e", 0, 0, 0.3524], ["O", "4d", 0, 0.5, 0.25], ["Se", "2a", 0, 0, 0]], "relaxed_in": "r²SCAN", "starting_structure": "a calculated one from the Materials Project"}, "ground_state": {"method": "r²SCAN", "program": "our DFT code", "energy_above_hull_meV_per_atom": 0, "magnetic_order": "none"}, "notes_on_the_results": {"notes": ["Charges from +2 to 0 were calculated, in a supercell of 60 atoms whose images lie 11.0 Å apart. There, at one mean-value k-point, away from Γ, VASP relaxed six defect structures with PBEsol, and then, with r²SCAN, the best at each charge that the defect held. A relaxation stops, often at its first step in the second functional, once it is predicted to gain under 4 meV more in the first or 8 meV in the second, and that gain is counted. One that runs out of steps may have up to 50 meV left. The size correction (after Kumagai and Oba) uses a static permittivity taken as 165 to over 200 by axis. In our DFT code's perturbation theory with r²SCAN a polar vibration is too near zero in frequency to fix the permittivity, and that vibration is taken as real and very soft.", "VASP then relaxed the perfect cell and three of the defect's structures in DD-RSH-CAM, on the same lattice. The perfect cell's atoms moved by up to 0.02 Å, which gained 0.07 eV, and the defect's structures were given the same moves beforehand. The valence-band top is the perfect cell's highest level, moved by r²SCAN's step from its k-point to the true top. The gap of 1.03 eV is DD-RSH-CAM's by our DFT code on r²SCAN's structure, less the 0.03 eV by which relaxing narrowed it at the cell's k-point. These values leave out spin–orbit coupling, which narrows the ground state's gap by 0.26 eV. DD-RSH-CAM's share of exact exchange falls from 100% at short range to 9% at long range, which is the inverse of the crystal's electronic permittivity, and is half way between at 0.4 Å.", "With r²SCAN, VASP also relaxed the states that are stable or nearly so in a larger supercell, of 120 atoms whose images lie 14.0 Å apart, and corrected them likewise. That changed their energies by −0.08 eV at +2, +0.06 eV at +1 and +0.14 eV at 0. DD-RSH-CAM wasn't run in that cell, and its energies at those charges are given the same changes.", "As the Fermi level rises through the gap, the defect's charge goes from +2 to +1, then 0. (+2/+1) is shallow: no deeper state of its electron was found, and a hydrogen-like model with a calculated band mass of 0.19 free-electron masses binds it by under 0.01 eV. (+1/0) is shallow: no deeper state of its electron was found, and a hydrogen-like model with a calculated band mass of 0.19 free-electron masses binds it by under 0.01 eV. No negative state was found to be stable in the gap.", "Counting from the valence-band top, the study from r²SCAN's energies, in HSE06's gap of 1.1 eV, has (+2/+1) shallow, under 0.01 eV from the conduction-band bottom by a hydrogen-like model; (+1/0) shallow, under 0.01 eV from the conduction-band bottom by a hydrogen-like model.", "At a charge of +2, its 4 nearest Bi (at first 2.31 Å away) move about 0.35 Å outwards, and its 4 nearest O (at first 2.75 Å away) move by under 0.05 Å on average.", "At a charge of 0 it can rearrange, but the best such structure that was found misses being stable by 0.26 eV where it comes nearest: its 4 nearest Bi (at first 2.31 Å away) move by up to 0.3 Å outwards and 0.3 Å inwards, and its 4 nearest O (at first 2.75 Å away) move about 0.05 Å outwards.", "The defect's own relaxation in DD-RSH-CAM gained 0.11 eV at +2, 0.09 eV at +1 and 0.09 eV at 0.", "No run was made at a negative charge, since the search stops where PBEsol shows no level of the defect's own for more electrons, so such a state isn't ruled out.", "A shallow level's depth isn't the hybrid's own, since the model takes its mass and permittivity from the study in r²SCAN. In our tests on nine oxides of Zn, Cd or main-group metals, DD-RSH-CAM's gap was always wider than the measured one, by 0.7 eV on average. So this gap may be too wide, and levels may lie nearer one edge or both than is given."]}, "run_times": {"this_property": ["Our DFT code, r²SCAN DFPT permittivity and Born charges with their ground state (5 atoms, 147 k-points, 1,176-point k-mesh for the density and further k-points of its own for the field's response): 68 s on 4 vCPUs (AMD EPYC).", "Our DFT code, RPA@r²SCAN dielectric matrix at one q-point with its ground state (5 atoms, 9 k-points, 836 empty bands, 150 eV screening cutoff): 9 s on 4 vCPUs (AMD EPYC).", "Our DFT code, DD-RSH-CAM single point (5 atoms, 147 k-points): 19 s on 16 vCPUs (AMD EPYC).", "Our DFT code, DD-RSH-CAM's screened stand-in single point with band energies (5 atoms, 147 k-points, bands at 4 k-points): 35 s on 16 vCPUs (AMD EPYC).", "Our DFT code, r²SCAN single point, 2 runs (5 atoms): 5 s (100 k-points) and 5 s (400 k-points) on 4 vCPUs (AMD EPYC).", "Our DFT code, HSE06 single point with band energies (5 atoms, 147 k-points, bands at 4 k-points): 31 s on 16 vCPUs (AMD EPYC).", "Our DFT code, r²SCAN single point with band energies (5 atoms, 243 k-points, bands at 4 k-points): 6 s on 4 vCPUs (AMD EPYC).", "Our DFT code, r²SCAN DFPT Γ-point phonons, permittivity and Born charges with their ground state (5 atoms, 147 k-points, 1,176-point k-mesh for the density and further k-points of its own for the field's response): 49 s on 4 vCPUs (AMD EPYC).", "Our DFT code, r²SCAN DFPT Γ-point phonons with their ground state (5 atoms, 800 k-points): 22 s on 16 vCPUs (AMD EPYC).", "pydefect, finite-size charge corrections, 10 runs: 2 to 3 s each on 4 vCPUs (AMD EPYC), summing to 28 s.", "Its runs, timed or not, include those on the perfect crystal, and the semilocal search for the defect's structures."]}}